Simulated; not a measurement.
{"formula": "AcMg2VN4", "space_group": "Pmn2_1", "property": "effective masses", "method": {"name": "r²SCAN without spin–orbit coupling or phonons, as the bare bands' conductivity masses, averaged over each edge's carriers at 300 K", "program": "The DFT code and BoltzTraP2 26.3.1", "known_error": "In our tests against HSE06 with spin–orbit coupling, r²SCAN's mean masses were 8% off for the electrons of 12 semiconductors and 13% off for the holes of nine, which were mostly too light."}, "notes": ["A carrier's mass is the harmonic mean over directions.", "The distance to the next band is the least at one k-point, among the states within 0.1 eV of the edge.", "Spin–orbit coupling on its heavy atoms can change the masses markedly.", "Coordinates of k are in the reciprocal axes of the conventional cell.", "The remaining notes are on the crystal's structure and ground state.", "The gap in r²SCAN is typically 20 to 30% too narrow, by our tests."], "caution": "Some of these results are doubtful; see the notes after them.", "values": {"electron_mass_mₑ": 3.0, "electron_masses_by_direction_mₑ": {"along c": 2.4, "along a": 2.6, "along b": 5.0}, "electron_density_of_states_mass_mₑ": 8.7, "effective_density_of_conduction_states_at_300_K_per_cm3": 6.4e+20, "conduction_bottom_at": "near k = (0.46, 0.28, 0.43)", "distance_to_the_next_conduction_band_eV": 0.0, "hole_mass_mₑ": 1.6, "hole_masses_by_direction_mₑ": {"along a": 0.71, "along b": 3.2, "along c": 7.7}, "hole_density_of_states_mass_mₑ": 2.8, "effective_density_of_valence_states_at_300_K_per_cm3": 1.2e+20, "valence_top_at": "zone-boundary point k = (0, 0.5, 0)", "distance_to_the_next_valence_band_eV": 0.08}, "structure": {"cell": {"a": 7.256, "b": 5.765, "c": 5.523}, "sites": [["Mg", "4b", 0.2443, 0.1587, 0], ["Ac", "2a", 0, 0.3457, 0.4886], ["V", "2a", 0, 0.7002, 0.0052], ["N", "2a", 0, 0.3795, 0.9738], ["N", "2a", 0, 0.7519, 0.3292], ["N", "4b", 0.2005, 0.8279, 0.8682]], "relaxed_in": "r²SCAN", "starting_structure": "a calculated one from the Alexandria database"}, "ground_state": {"method": "r²SCAN", "program": "dft", "energy_above_hull_meV_per_atom": 0, "magnetic_order": "none"}, "notes_on_the_results": {"notes": ["HSE06 puts the conduction bottom at Γ, so the electrons' masses may differ from these."]}, "run_times": {"this_property": ["r²SCAN single point with band energies, 3 runs (16 atoms, 36 k-points): from 19 s (bands at 1 k-point) to 39 s (bands at 54 k-points) on 4 vCPUs (Intel Xeon), summing to 84 s.", "r²SCAN single point with band energies, 4 runs (16 atoms, 36 k-points): from 30 s (bands at 249 k-points) to 48 s (bands at 320 k-points) on 16 vCPUs, summing to 2.5 min.", "BoltzTraP2, band interpolation and Boltzmann transport (16 atoms, 8 bands, 554 irreducible k-points): 21 s on 4 vCPUs (Intel Xeon).", "Together these used 46 vCPU-minutes."]}}